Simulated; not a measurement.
{"formula": "Tl3PaGe2Te6", "space_group": "C2/m", "property": "relaxed structure and formation energy", "method": {"name": "r²SCAN+rVV10", "program": "dft", "known_error": "On compounds of Pa to Cm in our tests, with or without rVV10, it missed over 50 measured formation enthalpies by 0.07 to 0.08 eV per atom and 147 volumes by 2.2% on average. Its competing phases and elements may have used any of our builds. Put on one zero, their energies agreed within 0.13 meV per atom in nine of ten, but about one magnetic run in fifty ended in another state."}, "notes": ["A learned potential took the relaxation's first steps, and DFT finished it. No distortion of lower symmetry was looked for, except any that an order of spins or orbitals brings, so the crystal may be unstable against one.", "The values with spin–orbit coupling rest on a further run, with no atom moved. All the others leave it out. With Pa to Cm we haven't tested the coupling's effect on the formation energy against measurement, and it can differ much between functionals and between programs.", "The hull is built from a list of measured and predicted phases of these elements, in the same method. Most of those were relaxed by a learned potential and then loosely by DFT, which in a few left the potential's cell as it was.", "In our tests the cohesive energies of Th to Cm missed by up to 1 eV per atom.", "Without spin–orbit coupling, which lowers free atoms of Tl, Pb, Bi and Po, the cohesive energy is too high.", "A label such as Tl1 counts that element's sites, in the structure's order.", "Our list of phases has no other structure of this formula, so none was compared.", "Few compounds of Pa have been made, so a missing competing phase is likelier than usual.", "Protactinium has no stable isotope, so this crystal is radioactive.", "Without spin–orbit coupling, a narrow gap in r²SCAN+rVV10 of a compound of Sb, Te, Hg or Tl can be too wide as well as too narrow.", "With spin–orbit coupling a gap in r²SCAN+rVV10 is usually too narrow, so it needn't be nearer the real one than the gap without."], "structure": {"cell": {"a": 7.575, "b": 13.115, "c": 8.267, "beta": 107.74}, "sites": [["Tl", "2a", 0, 0, 0], ["Tl", "4g", 0, 0.3343, 0], ["Pa", "2d", 0, 0.5, 0.5], ["Ge", "4h", 0, 0.1674, 0.5], ["Te", "4i", 0.2368, 0, 0.708], ["Te", "8j", 0.2351, 0.3335, 0.7065]], "relaxed_in": "r²SCAN+rVV10", "before_relaxation": {"source": "a calculated one from the Alexandria database", "space_group": "C2/m", "cell": {"a": 7.671, "b": 13.283, "c": 8.365, "beta": 107.75}, "sites": [["Tl", "2a", 0, 0, 0], ["Tl", "4g", 0, 0.3339, 0], ["Pa", "2d", 0, 0.5, 0.5], ["Ge", "4h", 0, 0.1672, 0.5], ["Te", "4i", 0.2374, 0, 0.7052], ["Te", "8j", 0.2334, 0.3342, 0.7037]]}}, "values": {"formation_energy_eV_per_atom": -0.447, "energy_above_hull_meV_per_atom": 12, "cohesive_energy_eV_per_atom": 3.54, "band_gap_eV": 0.81, "gap_is_direct": false, "least_direct_gap_eV": 0.87, "density_g_per_cm3": 7.45, "volume_Å3_per_atom": 32.59, "magnetic_order": "none", "formation_energy_with_spin_orbit_eV_per_atom": -0.423, "band_gap_with_spin_orbit_eV": 0.65, "least_direct_gap_with_spin_orbit_eV": 0.71, "dimensions_of_bonding": 3, "is_polar": false, "nearest_neighbours_Å": {"Ge–Te": 3.0, "Pa–Te": 3.0, "Tl–Te": 3.41}, "neighbours": {"Tl1": "6 Te at 3.42 Å [TlTe₆ octahedron, angles 79 to 101°]", "Tl2": "6 Te (2 at 3.41, 2 at 3.42 and 2 at 3.43 Å) [TlTe₆ octahedron, angles 79 to 101°]", "Pa": "6 Te at 3.00 Å [PaTe₆ octahedron, angles 87 to 93°]", "Ge": "6 Te (4 at 3.00 and 2 at 3.02 Å) [GeTe₆ octahedron, angles 86 to 94°]", "Te1": "1 Pa at 3.00 Å, 2 Ge at 3.02 Å and 3 Tl (2 at 3.41 and 1 at 3.42 Å)", "Te2": "2 Ge at 3.00 Å, 1 Pa at 3.00 Å and 3 Tl (2 at 3.42 and 1 at 3.43 Å)"}, "lowest_mixture_of_other_formulas": [{"formula": "Tl3GeTe3", "space_group": "P-1", "share_of_atoms": 0.583, "formation_energy_eV_per_atom": -0.284, "structure_is_from": "the Materials Project"}, {"formula": "PaTe3", "space_group": "P2_1/m", "share_of_atoms": 0.333, "formation_energy_eV_per_atom": -0.881, "structure_is_by_analogy": true}, {"formula": "Ge", "share_of_atoms": 0.083}], "energy_above_that_mixture_meV_per_atom": 12}, "notes_on_the_results": {"notes": ["Through its 6 Te, each Tl shares edges with 6 Tl, 2 Pa and 4 Ge, and corners with 2 Pa and 4 Ge. Through its 6 Te, Pa shares edges with 6 Tl and 6 Ge, and corners with 6 Tl. Through its 6 Te, Ge shares edges with 6 Tl, 3 Pa and 3 Ge, and corners with 6 Tl.", "The formation energy is relative to hcp Tl, tetragonal Pa, diamond Ge and trigonal Te.", "No moments survive from a start with parallel spins.", "The band gap is indirect, from the zone-boundary point k = (0, 0, 0.5) to a point near k = (0.14, 1, 0.08). The least direct gap lies at the zone-boundary point k = (0, 0, 0.5). Here k is in the reciprocal axes of the conventional cell.", "Spin–orbit coupling changes the gap by at most a third, and on average narrows the direct gaps by under a third of the least one, so the bands are taken not to be inverted by it."]}, "run_times": {"relaxation_and_ground_state": ["The learned potential PET-MAD, first guess at the structure, which DFT may not use (12 atoms): 14 s on 4 vCPUs (AMD EPYC).", "r²SCAN+rVV10 single point, 2 runs (12 atoms): 12 s (32 k-points) and 27 s (3×3×3 k-mesh, spin-polarised) on 4 vCPUs (Intel Xeon).", "r²SCAN+rVV10 single point (12 atoms, 128 k-points): 20 s on 16 vCPUs (Intel Xeon).", "r²SCAN+rVV10 relaxation, 3 runs (12 atoms): from 12 s (100 k-points, 2 steps) to 20 s (48 k-points, 4 steps) on 16 vCPUs (Intel Xeon), summing to 49 s.", "r²SCAN+rVV10 single point with band energies, 2 runs (12 atoms, 63 k-points): 17 s (bands at 39 k-points) and 34 s (bands at 119 k-points) on 16 vCPUs (Intel Xeon).", "r²SCAN+rVV10+SOC single point with band energies, 2 runs (12 atoms, 32 k-points): 19 s (with a search for the band edges over many further k-points) and 22 s (bands at 12 k-points) on 16 vCPUs (Intel Xeon).", "Together these used 46 vCPU-minutes."]}}